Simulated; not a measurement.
{"title": "SiH₂CH₃* + H* → SiH₂* + CH₄(g), at neighbouring atoms of two dimers in one row (Ge–SiH₂CH₃ and Ge–H) on otherwise H-covered Ge(001)-2×1", "sort": "elimination from an adsorbed fragment", "process": "epitaxy on Ge from the vapour, or its doping, pretreatment or contamination", "equation": "SiH₂CH₃* + H* → SiH₂* + CH₄(g)", "surface": "H-covered Ge(001)-2×1: rows of dimers, eight to a cell. Each dangling bond bears H, except at the reacting site. The site is neighbouring atoms of two dimers in one row (Ge and Ge), of which the first bears SiH₂CH₃ and the second H. In the equation, * marks a group on the surface.", "series": [{"series": "elimination from an adsorbed fragment, as the reaction changes (crystal: Ge; face: (001)-2×1; cover of the other sites: H; site: neighbouring atoms of two dimers in one row)", "what_changes": "the reaction", "here": "SiH₂CH₃* + H* → SiH₂* + CH₄(g), at neighbouring atoms of two dimers in one row (Ge–SiH₂CH₃ and Ge–H)"}, {"series": "elimination from an adsorbed fragment, as the crystal changes (reaction: SiH₂CH₃* + H* → SiH₂* + CH₄(g); face: (001)-2×1; cover of the other sites: H; site: neighbouring atoms of two dimers in one row)", "what_changes": "the crystal", "here": "Ge, at neighbouring atoms of two dimers in one row (Ge–SiH₂CH₃ and Ge–H)"}, {"series": "elimination from an adsorbed fragment, as the site changes (reaction: SiH₂CH₃* + H* → SiH₂* + CH₄(g); crystal: Ge; face: (001)-2×1; cover of the other sites: H)", "what_changes": "the site", "here": "at neighbouring atoms of two dimers in one row (Ge–SiH₂CH₃ and Ge–H)"}], "method": {"slab": "The slab has 7 atomic layers, and was built at the bulk's r²SCAN+rVV10 lattice constants. Its lowest two layers are held, as is the underside's ending of H. The top's reconstruction and cover were chosen, and weren't tested against others. For this record DFT relaxed all but the 64 held atoms of the slab's 166 (Ge₁₁₂SiCH₅₂), in a periodic cell of 16.00 by 16.00 Å at 90° (2.56 nm²) that is 27.5 Å high.", "dft": "Plane-wave PAW DFT in our DFT code, with a cutoff of 510 eV (around which the plane waves fade out), the single k-point (0.25, 0.25), Gaussian smearing of 0.02 eV and a dipole correction. Each gas is one molecule in a box, at the same cutoff. Structures were converged on r²SCAN+rVV10's own forces, to 0.03 eV/Å unless a doubt says otherwise, by our optimiser, in which a learned potential only chooses the next point. Each energy is then a single point with a search for lower electronic states, magnetic ones included. The values in HSE06-D3(BJ), rev-vdW-DF2 and RPBE are such single points on r²SCAN+rVV10's structures, and not those methods' own minima or saddles. RPBE has no dispersion term, so can put a state that dispersion binds, as it does a large adsorbed molecule, far too high.", "search": "Paths were searched with the potential PET-MAD (PET-MAD-S 1.6, learned from r²SCAN without spin), with D3(BJ) added. From 2 choices of reacting atoms it relaxed 102 poses with the bonds half made, tried to climb from 16 of them to saddles, and drove the bonds from 10 other starts, and found 17 paths, repeats included. The choices were of these sorts: the group's CH₃ leaves with the other site's H; the group's CH₃ leaves with the other site's H, and its Si atom bonds to that site. 6 of the lowest paths were then tried in DFT. The record gives one that runs downhill from the gas if there is one, and otherwise the lowest, preferring those without side reactions. Each saddle has a negative curvature in DFT, and was followed down on both sides. A lower path, or another reaction altogether, may exist.", "clusters": "A value “on a cluster” is the slab's in HSE06-D3(BJ), plus the named method's less HSE06-D3(BJ)'s on CH20Ge9Si, which is cut from each structure around the reacting atoms, with H on its 12 cut bonds. A gas is its own cluster. Those runs are our DFT code's, all-electron and scalar-relativistic, with the functionals in x2c-TZVPPall with added diffuse functions, and with no counterpoise correction. Whatever the cluster leaves out, such as most of a molecule's binding by dispersion, stays the hybrid's. As a test of the cut, the change from r²SCAN+rVV10 to HSE06-D3(BJ) in the barrier differs by 0.02 eV between cluster and slab, or 1% of that value.", "zero_point_terms": "They are harmonic, from the vibrations of 16 atoms at and around the reacting bonds, with all the others held. Each is for r²SCAN+rVV10's own states, and needn't suit a method whose value is between others."}, "known_errors": ["This sort of step hasn't been checked against measurements. Where 17 of our saddles' energies from the gas were set against experiments, mostly for small molecules on silicon and metals, r²SCAN+rVV10 was off by 0.38 eV on average (70% of their mean size), and too low in 16. On the same structures the error was 0.30 eV (55%) in rev-vdW-DF2, 0.28 eV (51%) in RPBE.", "In 94 random steps of this kind, a second search with two to four times the tries found a path more than 0.1 eV lower, or one with no barrier, in 6, where barriers averaged 1.0 eV. Six slower ones hadn't ended, and neither search can find a mechanism that wasn't among its routes.", "On our structures, mostly of non-metals, VASP's single points repeated 133 of r²SCAN+rVV10's barriers to 0.008 eV on average (1% of their mean size), and 159 reaction energies to 0.012 eV (1%). A finer k-mesh moved such values by under 0.01 eV on average (under 1%), and by 0.17 eV at most.", "Energies are electronic ones, extrapolated to no smearing, with no zero-point, thermal or entropy terms and no spin–orbit coupling. They hold for this slab and coverage, and the slab's size wasn't varied for this case."], "doubts": ["Some of these results are doubtful; see the notes after them."], "reacting_bonds": {"site_and_mechanism": "the group's CH₃ leaves with the other site's H", "bonds_to_form": ["C161–H159"], "bonds_to_break": ["Si160–C161", "Ge15–H159"]}, "outcome": "One saddle was found on the path.", "values": [{"quantity": "barrier", "definition": "The energy of the saddle less that of the surface before the step.", "eV": {"r²SCAN+rVV10": 2.46, "HSE06-D3(BJ)": 2.46, "rev-vdW-DF2": 2.24, "RPBE": 2.49, "ωB97M-V on a cluster": 2.7}, "agreement": "The slab's 3 methods with dispersion span 0.22 eV, or 9% of r²SCAN+rVV10's value.", "zero_point_term_to_add_eV": {"r²SCAN+rVV10": -0.07}}, {"quantity": "reverse barrier, with further reactions", "definition": "The energy of the saddle less that of the path's end. It isn't that of the equation as written, since other bonds have changed too (in the path's end, H155–Si160 formed, and Ge12–H155 parted).", "eV": {"r²SCAN+rVV10": 1.09, "HSE06-D3(BJ)": 1.13, "rev-vdW-DF2": 1.31, "RPBE": 1.55, "ωB97M-V on a cluster": 1.28}, "agreement": "The slab's 3 methods with dispersion span 0.22 eV, or 20% of r²SCAN+rVV10's value.", "zero_point_term_to_add_eV": {"r²SCAN+rVV10": -0.12}}, {"quantity": "reaction energy, with further reactions", "definition": "The energy of the products apart less that of the surface before the step. It's negative where the step releases energy. The surface after was relaxed from this path's end, and may not be in its lowest form. It isn't that of the equation as written, since other bonds have changed too (in the surface after the step, H155–Si160 formed, and Ge12–H155 parted).", "eV": {"r²SCAN+rVV10": 1.44, "HSE06-D3(BJ)": 1.47, "rev-vdW-DF2": 1.25, "RPBE": 0.97, "ωB97M-V on a cluster": null}, "agreement": "The slab's 3 methods with dispersion agree on the sign, and span 0.22 eV, or 15% of r²SCAN+rVV10's value. RPBE, without dispersion, has the same sign as r²SCAN+rVV10.", "zero_point_term_to_add_eV": {"r²SCAN+rVV10": 0.01}}, {"quantity": "reaction energy to the lowest product found", "definition": "The same equation's energy, to the lowest product of a separate search over sites and conformers, which a learned potential proposed and DFT relaxed. No path to that product was calculated. This case's series take this value. Its route or site, before it relaxed: the group's CH₃ leaves with the other site's H. In it Ge15 is bonded to Ge27, Si160, Ge16 and Ge31; Si160 is bonded to H166, H165, Ge11 and Ge15. Its total moment in r²SCAN+rVV10 is 0.0 μB, unlike that of the surface after the step.", "eV": {"r²SCAN+rVV10": 0.85, "HSE06-D3(BJ)": 0.88, "rev-vdW-DF2": 0.65, "RPBE": 0.44}, "agreement": "The slab's 3 methods with dispersion agree on the sign, and span 0.23 eV, or 27% of r²SCAN+rVV10's value. RPBE, without dispersion, has the same sign as r²SCAN+rVV10."}, {"quantity": "reaction energy before anything leaves, with further reactions", "definition": "The energy of the path's end less that of the surface before the step. It isn't that of the equation as written, since other bonds have changed too (in the path's end, H155–Si160 formed, and Ge12–H155 parted).", "eV": {"r²SCAN+rVV10": 1.38, "HSE06-D3(BJ)": 1.34, "rev-vdW-DF2": 0.92, "RPBE": 0.94, "ωB97M-V on a cluster": 1.42}, "agreement": "The slab's 3 methods with dispersion agree on the sign, and span 0.46 eV, or 33% of r²SCAN+rVV10's value. RPBE, without dispersion, has the same sign as r²SCAN+rVV10.", "zero_point_term_to_add_eV": {"r²SCAN+rVV10": 0.06}}, {"quantity": "desorption energy of what leaves, with further reactions", "definition": "The energy of the products apart less that of the path's end. It includes the surface's relaxation afterwards, and no barrier to it was searched for. It isn't that of the equation as written, since other bonds have changed too (in the surface after the step, H155–Si160 formed, and Ge12–H155 parted; in the path's end, H155–Si160 formed, and Ge12–H155 parted).", "eV": {"r²SCAN+rVV10": 0.07, "HSE06-D3(BJ)": 0.14, "rev-vdW-DF2": 0.32, "RPBE": 0.03, "ωB97M-V on a cluster": null}, "agreement": "The slab's 3 methods with dispersion agree on the sign, and span 0.25 eV.", "zero_point_term_to_add_eV": {"r²SCAN+rVV10": -0.04}}], "rate_constants": {"about": "log₁₀ of rates in s⁻¹ over one saddle at one site, by harmonic transition-state theory. Each takes its method's energies, and r²SCAN+rVV10's quantum vibrations of the atoms that the zero-point terms cover, with those under 50 cm⁻¹ raised to that. The spread is that of the methods with dispersion. It isn't the whole error, since tunnelling, other paths, anharmonic motion and the other atoms' entropy are left out. None is given where a barrier is too low for the theory, or from a molecule that the method binds by under 3kT. They haven't been checked against measurements, and aren't rates of growth or etching.", "tables": [{"of": "From the surface before the step over the saddle.", "rates": [{"celsius": 300, "log10_per_second": {"r²SCAN+rVV10": -8.9, "HSE06-D3(BJ)": -8.9, "rev-vdW-DF2": -6.9, "RPBE": -9.1, "ωB97M-V on a cluster": -11.0}, "spread_in_decades": 4.1}, {"celsius": 400, "log10_per_second": {"r²SCAN+rVV10": -5.7, "HSE06-D3(BJ)": -5.7, "rev-vdW-DF2": -4.0, "RPBE": -5.9, "ωB97M-V on a cluster": -7.5}, "spread_in_decades": 3.5}, {"celsius": 500, "log10_per_second": {"r²SCAN+rVV10": -3.4, "HSE06-D3(BJ)": -3.4, "rev-vdW-DF2": -1.9, "RPBE": -3.5, "ωB97M-V on a cluster": -4.9}, "spread_in_decades": 3.0}]}]}, "notes": ["ωB97M-V on a cluster gave no energy for the surface after the step. A closed shell or a doublet on the cluster can't stand for the slab's spin."], "states": {"about": "All of these are r²SCAN+rVV10's, unless a key names another method. An atom's number is its place in the cell, and a bonded neighbour is any atom within about 1.3 times the sum of the covalent radii, which at a saddle can be a mere contact. Energies count from the surface before the step, with any arriving gas far away. An imaginary wavenumber is from DFT's curvature along a direction that the optimiser's model gave, so its size is a lower limit. Stiff vibrations are the harmonic ones above 1300 cm⁻¹, of the atoms around the reacting bonds alone. Bader's charges are left out where their basins were doubtful, and on a slab with covalent bonds between like atoms, where their signs can mislead. Löwdin's are on another scale, and are too positive by the electrons that their orbitals miss, as their mean shows. Atoms' moments are Hirshfeld's. A slab's gap and edges are those of the whole thin slab at its k-points, surface states and underside included, so they aren't the material's own. Those points omit Γ, so they can overstate even the slab's gap, and serve only to compare states. Where a molecule has no bound empty level, its LUMO is a state of its box. The dipole is the whole cell's, and is positive where its positive end is on top.", "in_order": [{"state": "the surface before the step", "is": "a minimum", "energy_eV": 0.0, "lengths_Å": {"C161–H159": 4.52, "Si160–C161": 1.87, "Ge15–H159": 1.54}, "bonded_neighbours_Å": {"Ge15": "H159 1.54, Ge31 2.45, Ge27 2.45, Ge16 2.50", "H159": "Ge15 1.54", "Si160": "H165 1.49, H166 1.49, C161 1.87, Ge11 2.39", "C161": "H164 1.09, H163 1.09, H162 1.09, Si160 1.87"}, "loewdin_charges_e": {"Ge15": 0.09, "H159": -0.02, "Si160": 0.63, "C161": -0.75, "mean of all atoms": 0.03}, "gap_eV": {"r²SCAN+rVV10": 1.77, "HSE06-D3(BJ)": 2.16}, "band_edges_from_the_vacuum_eV": {"r²SCAN+rVV10": {"highest_filled": -5.0, "lowest_empty": -3.23}, "HSE06-D3(BJ)": {"highest_filled": -5.18, "lowest_empty": -3.02}}, "dipole_e_Å": 0.36}, {"state": "the path's start", "is": "a minimum", "energy_eV": -0.01, "lengths_Å": {"C161–H159": 3.67, "Si160–C161": 1.87, "Ge15–H159": 1.54}}, {"state": "the saddle", "is": "a saddle", "energy_eV": 2.46, "lengths_Å": {"C161–H159": 1.26, "Si160–C161": 2.1, "Ge15–H159": 2.12}, "angles_deg": {"Si160–C161–H159": 71, "Ge15–H159–C161": 161}, "imaginary_wavenumber_per_cm": 611, "bonded_neighbours_Å": {"Ge15": "Ge27 2.49, Ge31 2.51, Ge16 2.54", "H159": "C161 1.26", "Si160": "H166 1.48, H165 1.49, C161 2.10, Ge11 2.36", "C161": "H163 1.09, H164 1.10, H162 1.11, H159 1.26, Si160 2.10"}, "loewdin_charges_e": {"Ge15": -0.21, "H159": 0.21, "Si160": 0.64, "C161": -0.68, "mean of all atoms": 0.03}, "gap_eV": {"r²SCAN+rVV10": 1.69, "HSE06-D3(BJ)": 2.07}, "dipole_e_Å": 0.6}, {"state": "the path's end", "is": "a minimum", "energy_eV": 1.38, "lengths_Å": {"C161–H159": 1.09, "Si160–C161": 3.74, "Ge15–H159": 3.58}, "bonded_neighbours_Å": {"Ge15": "Ge27 2.52, Ge31 2.53, Ge16 2.57", "H159": "C161 1.09", "Si160": "H166 1.48, H165 1.48, H155 1.49, Ge11 2.38", "C161": "H162 1.09, H163 1.09, H159 1.09, H164 1.09"}, "loewdin_charges_e": {"Ge15": -0.12, "H159": 0.21, "Si160": 0.43, "C161": -0.64, "mean of all atoms": 0.03}, "gap_eV": {"r²SCAN+rVV10": 0.8, "HSE06-D3(BJ)": 1.16}, "dipole_e_Å": 0.17, "other_bonds_since_the_reactants": "H155–Si160 formed, and Ge12–H155 parted"}, {"state": "the surface after the step", "is": "a minimum", "stiff_vibrations_per_cm": [2049, 2196, 2211, 2214], "bonded_neighbours_Å": {"Ge15": "Ge31 2.46, Ge27 2.46, Ge16 2.52", "Si160": "H155 1.49, H166 1.49, H165 1.49, Ge11 2.37"}, "loewdin_charges_e": {"Ge15": 0.01, "Si160": 0.44, "mean of all atoms": 0.03}, "moments_muB": {"cell": 2.0, "Ge15": 0.54, "Ge12": 0.54}, "gap_eV": {"r²SCAN+rVV10": 0.86, "HSE06-D3(BJ)": 1.19}, "band_edges_from_the_vacuum_eV": {"r²SCAN+rVV10": {"highest_filled": -4.96, "lowest_empty": -4.11}, "HSE06-D3(BJ)": {"highest_filled": -5.11, "lowest_empty": -3.93}}, "dipole_e_Å": 0.16, "other_bonds_since_the_reactants": "H155–Si160 formed, and Ge12–H155 parted"}, {"state": "the leaving gas", "is": "a molecule of CH₄", "lengths_Å": {"C161–H159": 1.09}, "bonded_neighbours_Å": {"H159": "C161 1.09", "C161": "H164 1.09, H159 1.09, H162 1.09, H163 1.09"}, "loewdin_charges_e": {"H159": 0.21, "C161": -0.65, "mean of all atoms": 0.04}, "homo_lumo_gap_eV": {"r²SCAN+rVV10": 9.74, "HSE06-D3(BJ)": 10.18}}]}, "structures": {"about": "Positions in Å of the reacting groups and the atoms that hold them, with the vacuum along +z. The slab is periodic in its plane, so two bonded atoms may be printed a cell apart. The minima and saddles are r²SCAN+rVV10's.", "the path's start": "Ge11 8.77 8.01 15.38; Ge15 8.75 11.99 15.33; Ge16 11.25 12.00 15.33; Ge27 8.13 9.99 14.07; Ge31 8.12 14.00 14.07; H155 11.81 8.00 16.75; H159 8.22 11.99 16.77; Si160 8.16 8.27 17.66; C161 6.44 8.97 17.85; H162 5.70 8.25 17.49; H163 6.22 9.19 18.89; H164 6.32 9.89 17.27; H165 8.30 6.97 18.37; H166 9.17 9.21 18.23", "the saddle": "Ge11 8.75 8.09 15.20; Ge15 8.64 11.93 15.64; Ge16 11.16 11.99 15.38; Ge27 8.17 10.14 13.97; Ge31 8.12 13.89 14.16; H155 11.72 8.04 16.76; H159 7.45 10.63 16.82; Si160 8.12 8.76 17.38; C161 6.46 10.03 17.29; H162 5.97 9.04 17.17; H163 6.27 10.41 18.29; H164 5.88 10.59 16.55; H165 7.56 7.80 18.36; H166 9.11 9.62 18.07", "the path's end": "Ge11 8.63 8.04 15.30; Ge15 8.55 12.03 15.82; Ge16 11.09 12.05 15.41; Ge27 8.08 10.18 14.18; Ge31 8.13 13.87 14.15; H155 9.47 6.64 18.01; H159 6.22 10.98 18.34; Si160 8.44 7.65 17.64; C161 5.64 10.09 18.10; H162 5.92 9.28 18.76; H163 4.58 10.30 18.23; H164 5.82 9.80 17.07; H165 7.10 7.11 17.97; H166 8.68 8.89 18.42"}, "notes_on_the_results": {"doubts": ["A further relaxation, which began with an unpaired electron on each lone dangling bond, lowered the surface after the step by 0.05 eV in r²SCAN+rVV10, and the values use that form. The way to it wasn't calculated, and any other state with two such bonds may be too high by about as much.", "On this path the group's Si atom doesn't bond to the site that has lost its H. So the path's reaction energy, and any reverse barrier, are those of a form that lies well above the lowest product.", "By the path's end, H155–Si160 formed, and Ge12–H155 parted too. The equation doesn't show that, and the energies include it.", "Another proposed path, which might be lower, came to nothing in DFT. A fragment took another site first.", "The total spin changes between the path's end and the products apart. The crossing between the spin states wasn't calculated, and may lie higher or slow the step.", "The program warned of the electronic state or energy of the surface after the step (changed order)."]}, "run_times": ["relaxations with the learned potential PET-MAD and D3(BJ) (166 atoms): 44 s on 8 vCPUs (Intel Xeon).", "search for the step's paths with the learned potential PET-MAD and D3(BJ) (166 atoms): 4,791 s on 16 vCPUs (AMD EPYC).", "r²SCAN+rVV10 relaxation in our DFT code, with the learned potential PET-MAD choosing the steps, 7 runs (161 to 168 atoms): 159 to 1,757 s each on 16 vCPUs (AMD EPYC, Intel Xeon).", "r²SCAN+rVV10 single point in our DFT code, with a search for lower electronic states, 9 runs (161 to 166 atoms): 324 to 1,856 s each on 16 vCPUs (AMD EPYC, AMD EPYC 9755, Intel Xeon, Intel Xeon 6975P-C).", "r²SCAN+rVV10 search for saddles and their ends in our DFT code, with the learned potential PET-MAD choosing the steps (166 atoms): 25,317 s on 16 vCPUs (Intel Xeon).", "r²SCAN+rVV10 relaxation of a molecule in our DFT code, with the learned potential PET-MAD choosing the steps (5 atoms): 33 s on 8 vCPUs (Intel Xeon).", "r²SCAN+rVV10 single point of a molecule in our DFT code, with a search for lower electronic states (5 atoms): 24 s on 8 vCPUs (AMD EPYC 9755).", "rev-vdW-DF2 single point of a molecule in our DFT code, with a search for lower electronic states (5 atoms): 14 s on 8 vCPUs (AMD EPYC 9755).", "RPBE single point of a molecule in our DFT code, with a search for lower electronic states (5 atoms): 7 s on 8 vCPUs (AMD EPYC 9755).", "HSE06-D3(BJ) single point of a molecule in our DFT code, with a search for lower electronic states (5 atoms): 13 s on 8 vCPUs (AMD EPYC 9755).", "rev-vdW-DF2 single point in our DFT code, with a search for lower electronic states, 2 runs (161 to 166 atoms): 330 to 396 s each on 16 vCPUs (AMD EPYC 9755, Intel Xeon).", "RPBE single point in our DFT code, with a search for lower electronic states, 2 runs (161 to 166 atoms): 258 to 269 s each on 16 vCPUs (Intel Xeon 6975P-C).", "HSE06-D3(BJ) single point in our DFT code, with a search for lower electronic states, 2 runs (161 to 166 atoms): 39 to 63 s each on one H100.", "rev-vdW-DF2 single points on 3 structures in our DFT code, with a search for lower electronic states (166 atoms): 917 s on 16 vCPUs (AMD EPYC).", "RPBE single points on 3 structures in our DFT code, with a search for lower electronic states (166 atoms): 1,714 s on 16 vCPUs (AMD EPYC 9755).", "HSE06-D3(BJ) single points on 3 structures in our DFT code, with a search for lower electronic states (166 atoms): 126 s on one H100.", "r²SCAN+rVV10 force constants by finite differences in our DFT code, 4 runs (161 to 166 atoms): 2,563 to 5,005 s each on 16 vCPUs (AMD EPYC).", "r²SCAN+rVV10 force constants by finite differences in our DFT code (5 atoms): 74 s on 8 vCPUs (AMD EPYC 9755).", "search for the lowest product with the learned potential PET-MAD and D3(BJ) (166 atoms): 463 s on 16 vCPUs (AMD EPYC).", "ωB97M-V single point in our DFT code, with a search for lower electronic states (161 atoms): 127 s on one H100.", "single points of a molecule or a capped cluster in HSE06-D3(BJ), ωB97M-V, r²SCAN+rVV10, in a triple-zeta basis, in our DFT code, 3 runs (31 atoms): 41 to 57 s each on 16 vCPUs (AMD EPYC 9755, Intel Xeon 6975P-C).", "single points of a molecule or a capped cluster in HSE06-D3(BJ), ωB97M-V, r²SCAN+rVV10, in a triple-zeta basis, in our DFT code (5 atoms): 12 s on 8 vCPUs (Intel Xeon)."]}